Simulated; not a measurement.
{"formula": "KBiMo2O8", "space_group": "P-3m1", "property": "effective masses", "method": {"name": "r²SCAN without spin–orbit coupling or phonons, as the bare bands' conductivity masses, averaged over each edge's carriers at 300 K", "program": "The DFT code and BoltzTraP2 26.3.1", "known_error": "Without spin–orbit coupling, masses in compounds of Tl, Pb, Bi, Po or At can be far off, and in our tests on two lead chalcogenides were about four times the measured ones or more."}, "notes": ["A carrier's mass is the harmonic mean over directions.", "The distance to the next band is the least at one k-point, among the states within 0.1 eV of the edge.", "Spin–orbit coupling on its heavy atoms can change the masses markedly.", "The remaining notes are on the crystal's structure and ground state.", "With spin–orbit coupling a gap in r²SCAN is usually too narrow, so it needn't be nearer the real one than the gap without."], "caution": "Some of these results are doubtful; see the notes after them.", "structure": {"cell": {"a": 6.001, "c": 7.475}, "sites": [["K", "1a", 0, 0, 0], ["Bi", "1b", 0, 0, 0.5], ["Mo", "2d", "1/3", "2/3", 0.2229], ["O", "2d", "1/3", "2/3", -0.007], ["O", "6i", 0.1707, 0.8293, 0.2994]], "relaxed_in": "r²SCAN", "starting_structure": "a calculated one from the Alexandria database"}, "values": {"electron_mass_mₑ": 1.7, "electron_masses_by_direction_mₑ": {"in the ab plane": 1.6, "along c": 2.1}, "electron_density_of_states_mass_mₑ": 4.0, "effective_density_of_conduction_states_at_300_K_per_cm3": 2e+20, "conduction_bottom_at": "L", "distance_to_the_next_conduction_band_eV": 0.0, "hole_mass_mₑ": 3.0, "hole_masses_by_direction_mₑ": {"in the ab plane": 2.0, "along c": 32}, "hole_density_of_states_mass_mₑ": 4.9, "effective_density_of_valence_states_at_300_K_per_cm3": 2.7e+20, "valence_top_at": "H", "distance_to_the_next_valence_band_eV": 0.56}, "ground_state": {"method": "r²SCAN", "program": "dft", "energy_above_hull_meV_per_atom": 50, "magnetic_order": "none"}, "notes_on_the_results": {"notes": ["With spin–orbit coupling the conduction bottom is at H, so the electrons' masses may differ from these.", "The remaining notes are on the crystal's structure and ground state.", "The crystal lies 50 meV per atom above another structure of this formula, one built by analogy with a form of RbBiMo₂O₈, in space group P2_1/c.", "Without spin–orbit coupling, a wide gap in r²SCAN of an oxide of Bi is typically within about 10% of the measured edge of absorption."]}, "run_times": {"this_property": ["r²SCAN single point with band energies (12 atoms, 36 k-points, bands at 38 k-points): 18 s on 4 vCPUs (Intel Xeon).", "r²SCAN single point with band energies, 4 runs (12 atoms, 36 k-points): from 9 s (bands at 258 k-points) to 14 s (bands at 320 k-points) on 16 vCPUs (Intel Xeon), summing to 44 s.", "BoltzTraP2, band interpolation and Boltzmann transport (12 atoms, 3 bands, 439 irreducible k-points): 4 s on 4 vCPUs (AMD EPYC).", "Together these used 13 vCPU-minutes."]}}